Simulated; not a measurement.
{"formula": "Ti2MoGe", "space_group": "P4/mmm", "property": "relaxed structure and formation energy", "method": {"name": "r²SCAN", "program": "dft", "known_error": "On alloys and other crystals with few anions or none in our tests, it missed measured formation enthalpies by 0.05 eV per atom and volumes by 1.5% on average. Its competing phases and elements may have used any of our builds. Put on one zero, their energies agreed within 0.13 meV per atom in nine of ten, but about one magnetic run in fifty ended in another state."}, "notes": ["A learned potential took the relaxation's first steps, and DFT finished it. No distortion of lower symmetry was looked for, except any that an order of spins or orbitals brings, so the crystal may be unstable against one.", "The hull is built from a list of measured and predicted phases of these elements, in the same method. Most of those were relaxed by a learned potential and then loosely by DFT, which in a few left the potential's cell as it was.", "In our tests the cohesive energies of 22 transition metals missed by 0.4 eV per atom on average, and a compound carries its elements' errors in proportion.", "The states at the Fermi level are averaged over about 0.1 eV.", "The formation energy is relative to ω-Ti (lower in r²SCAN than its usual form), bcc Mo and diamond Ge.", "Our list of phases has no other structure of this formula, so none was compared."], "structure": {"cell": {"a": 3.293, "c": 5.746}, "sites": [["Ti", "2g", 0, 0, 0.2489], ["Mo", "1c", 0.5, 0.5, 0], ["Ge", "1d", 0.5, 0.5, 0.5]], "relaxed_in": "r²SCAN", "before_relaxation": {"source": "a calculated one from the Alexandria database", "space_group": "P4/mmm", "cell": {"a": 3.307, "c": 5.76}, "sites": [["Ti", "2g", 0, 0, 0.2486], ["Mo", "1c", 0.5, 0.5, 0], ["Ge", "1d", 0.5, 0.5, 0.5]]}}, "values": {"formation_energy_eV_per_atom": -0.468, "energy_above_hull_meV_per_atom": 78, "cohesive_energy_eV_per_atom": 5.19, "band_gap_eV": 0.0, "states_at_fermi_level_per_eV_per_atom": 0.48, "unenhanced_sommerfeld_coefficient_mJ_per_K2_per_mol_of_atoms": 1.14, "density_g_per_cm3": 7.04, "volume_Å3_per_atom": 15.58, "magnetic_order": "none", "dimensions_of_bonding": 3, "is_polar": false, "nearest_neighbours_Å": {"Ti–Mo": 2.73, "Ti–Ge": 2.74}, "neighbours": {"Ti": "4 Mo at 2.73 Å, 4 Ge at 2.74 Å and 6 Ti (1 at 2.86, 1 at 2.89 and 4 at 3.29 Å)", "Mo": "8 Ti at 2.73 Å, 2 Ge at 2.87 Å and 4 Mo at 3.29 Å", "Ge": "8 Ti at 2.74 Å and 2 Mo at 2.87 Å"}, "shortest_distances_of_other_pairs_Å": {"Ge–Ge": 3.29}, "lowest_mixture_of_other_formulas": [{"formula": "Ti5Ge3", "space_group": "P6_3/mcm", "share_of_atoms": 0.667, "formation_energy_eV_per_atom": -0.75, "structure_is_from": "the Materials Project"}, {"formula": "TiMo4", "space_group": "R-3m", "share_of_atoms": 0.208, "formation_energy_eV_per_atom": -0.137, "structure_is_from": "OQMD"}, {"formula": "TiMo2", "space_group": "I4/mmm", "share_of_atoms": 0.125, "formation_energy_eV_per_atom": -0.147, "structure_is_from": "OQMD"}], "energy_above_that_mixture_meV_per_atom": 78}, "notes_on_the_results": {"notes": ["No lower state came from starting with parallel or opposed spins."]}, "run_times": {"relaxation_and_ground_state": ["The learned potential PET-MAD, first guess at the structure, which DFT may not use (4 atoms): 11 s on 4 vCPUs (AMD EPYC).", "r²SCAN single point, 11 runs: from 5 s (4 atoms, 512 k-points, light settings) to 17 s (8 atoms, 243 k-points, spin-polarised, light settings) on 4 vCPUs, summing to 1.9 min.", "r²SCAN relaxation (4 atoms, 576 k-points, 6 steps): 10 s on 4 vCPUs (AMD EPYC).", "r²SCAN relaxation (4 atoms, 3,136 k-points, 6 steps): 11 s on 16 vCPUs (AMD EPYC).", "r²SCAN single point with band energies (4 atoms, 720 k-points, bands at 292 k-points): 8 s on 4 vCPUs (Intel Xeon).", "Together these used 13 vCPU-minutes."]}}